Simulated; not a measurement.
{"formula": "V3Si", "space_group": "Pm-3n", "property": "magnetocrystalline anisotropy and orbital moments", "method": {"name": "r²SCAN with spin–orbit coupling, by second variation with a local stand-in for r²SCAN's exchange–correlation kernel in the spins' response", "program": "dft", "known_error": "We haven't tested its orbital moments against measurements."}, "notes": ["Orbital moments are means over a site's atoms, within atomic spheres, in second variation, and positive where parallel to the atom's spin.", "The finest k-mesh has 500 points, with 67 empty bands and a smearing of 0.1 eV."], "caution": "The crystal's structure or ground state is in some doubt; see the notes after the results.", "structure": {"cell": {"a": 4.677}, "sites": [["V", "6c", 0.25, 0, 0.5], ["Si", "2a", 0, 0, 0]], "relaxed_in": "r²SCAN", "starting_structure": "a measured one from the Crystallography Open Database"}, "values": {"anisotropy_constant_MJ_per_m3": null, "spin_magnetisation_T": 0.17, "orbital_moments_μB": {"spins along a": {"V": -0.004}}}, "ground_state": {"method": "r²SCAN", "program": "dft", "energy_above_hull_meV_per_atom": 0, "magnetic_order": "ferromagnetic", "kind_of_order_is_decided_in_this_method": false}, "notes_on_the_results": {"notes": ["Spin–orbit coupling is added to the collinear state by second variation. In r²SCAN the spin moments within atomic spheres are V 0.18 μB.", "The crystal and its order are cubic, so to second order in the coupling no direction is favoured. The fourth-order constant that is left isn't calculated. In a metal it is usually some hundredths of a MJ/m³, but can be much more where an atom has a large orbital moment.", "The remaining notes are on the crystal's structure and ground state.", "The magnetic order is undecided, since the lowest states are too close to rank with confidence. DFT often gives a metal weak moments that the real one lacks, so this one's may not be real."]}, "run_times": {"this_property": ["r²SCAN single point with force-theorem magnetic anisotropy (8 atoms, 500 k-points, spin-polarised): 30 s on 4 vCPUs (Intel Xeon)."]}}